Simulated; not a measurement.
{"formula": "Ca6Au2N3Cl", "space_group": "P-3m1", "property": "electric field gradients and quadrupole couplings", "method": {"name": "r²SCAN", "program": "dft", "known_error": "These runs use's own PAW data, which differ from the ground state's."}, "notes": ["The gradients are for atoms at rest. Vzz is the tensor's principal value of largest size. A coupling is the size of eQVzz/h, for the isotope's tabulated quadrupole moment Q (Stone, IAEA, INDC(NDS)-0833, 2021). A site's number counts its element's sites in the structure's order.", "Spin–orbit coupling is left out, which can move the gradients at and beside Au. In our tests it moved some heavy elements' by next to nothing, and Bi's in Bi₂Se₃ by over half.", "The remaining notes are on the crystal's structure and ground state.", "With spin–orbit coupling a gap in r²SCAN is usually too narrow, so it needn't be nearer the real one than the gap without."], "caution": "The crystal's structure or ground state is in some doubt; see the notes after the results.", "structure": {"cell": {"a": 3.638, "c": 20.683}, "sites": [["Ca", "2c", 0, 0, 0.2812], ["Ca", "2d", "1/3", "2/3", 0.0596], ["Ca", "2d", "1/3", "2/3", 0.5999], ["Au", "2d", "1/3", "2/3", 0.8296], ["N", "1a", 0, 0, 0], ["N", "2d", "1/3", "2/3", 0.3414], ["Cl", "1b", 0, 0, 0.5]], "relaxed_in": "r²SCAN", "starting_structure": "a calculated one, made by putting other elements into a structure from the Materials Project or the Crystallography Open Database and relaxing it with the learned potential PET-OMat"}, "values": {"sites": {"Ca1": {"Vzz_1e21_V_per_m2": 1.63, "asymmetry": 0.0, "isotope": "43Ca", "quadrupole_coupling_size_MHz": 1.61, "highest_NQR_line_MHz": 0.345}, "Ca2": {"Vzz_1e21_V_per_m2": 1.66, "asymmetry": 0.0, "isotope": "43Ca", "quadrupole_coupling_size_MHz": 1.64, "highest_NQR_line_MHz": 0.351}, "Ca3": {"Vzz_1e21_V_per_m2": 1.91, "asymmetry": 0.0, "isotope": "43Ca", "quadrupole_coupling_size_MHz": 1.88, "highest_NQR_line_MHz": 0.404}, "Au": {"Vzz_1e21_V_per_m2": 15.9, "asymmetry": 0.0, "Vzz_axis": "along c", "isotope": "197Au", "quadrupole_coupling_size_MHz": 210, "highest_NQR_line_MHz": 105}, "N1": {"Vzz_1e21_V_per_m2": 1.57, "asymmetry": 0.0, "isotope": "14N", "quadrupole_coupling_size_MHz": 0.777, "highest_NQR_line_MHz": 0.583}, "N2": {"Vzz_1e21_V_per_m2": 1.37, "asymmetry": 0.0, "isotope": "14N", "quadrupole_coupling_size_MHz": 0.676, "highest_NQR_line_MHz": 0.507}, "Cl": {"Vzz_1e21_V_per_m2": 2.75, "asymmetry": 0.0, "isotope": "35Cl", "quadrupole_coupling_size_MHz": 5.43, "highest_NQR_line_MHz": 2.72}}}, "ground_state": {"method": "r²SCAN", "program": "dft", "energy_above_hull_meV_per_atom": 12, "magnetic_order": "none"}, "notes_on_the_results": {"notes": ["By Löwdin's projections in the DFT code, Au's d orbitals hold 9.80 electrons, and dxy + dx²−y² − (dxz + dyz)/2 − dz² is +0.03, with z along the axis of Vzz. These counts move charge from anions to cations, so they compare only between sites with like neighbours, and to about 0.03 electron. A positive imbalance makes Vzz more positive, but uneven p orbitals, which aren't counted, often outweigh it.", "The gradient at Au is less sure than the known error says. Those of linear gold(I) were 11 to 38% too small, and those of square-planar gold(III) up to 1.9 mm/s off, most of all where the measured one is near zero.", "The remaining notes are on the crystal's structure and ground state.", "In our tests on compounds of Rh, Ir, Pd, Pt or Au with oxygen or a halogen, so narrow a gap in r²SCAN was typically 45 to 65% narrower than HSE06's, which may itself be too wide."]}, "run_times": {"this_property": ["r²SCAN single point with electric field gradients (12 atoms, 200 k-points): 12 s on 4 vCPUs (Intel Xeon).", "r²SCAN single point (12 atoms, 200 k-points): 15 s on 4 vCPUs (Intel Xeon).", "Together these used 1.8 vCPU-minutes."]}}